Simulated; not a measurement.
{"formula": "InSe", "space_group": "R3m", "property": "a dopant's or impurity's charge states, levels and formation energy", "of": {"defect": "I on Se's site", "site": ["Se", "3a", 0, 0, 0.2832]}, "series": ["Guests on Se's site in InSe (R3m)", "I on Se's site in different crystals"], "results": {"r²SCAN+rVV10": {"method": {"name": "r²SCAN+rVV10 supercell at one k-point, searched from several starting structures in PBEsol, corrected for its size, and set against HSE06's band edges, with the energies of the states that are stable or nearly so from a larger supercell of 128 atoms at four k-points", "program": "VASP 6.6.1 for the supercells and the alignment of the band edges, and our DFT code for the host's permittivities, gap in HSE06 and competing phases, with our own scripts for the search, the relaxations and the size correction", "known_error": "As it's run here, 16 levels of single donors were 0.12 eV from measured ones on average, or 39% of their mean depth. It gave no value for 4 more, which may be the harder ones. The tests of the method as it's run here weren't blind: the calculation, and our rules for which values count, were refined after results on those cases had been seen, though nothing was fitted to them. With earlier builds and no larger supercell, a blind test missed our pass mark on 20 donors, whose depths were 0.15 eV from measured ones on average (75% of the mean depth). Formation energies were checked only for 8 interstitial 3d metals in Si, and were 0.43 eV (16%) from measured ones on average, and mostly too low.", "formation_energies": "They are VASP's, all lowered by 0.02 eV, which is our DFT code's difference from it on single points at a charge of +1, each with its own elements. That is because VASP's PAW files here are lighter."}, "values": {"host_band_gap_in_HSE06_eV": 1.16, "stable_charges": [1, 0], "transition_levels": [{"charges": "+1/0", "rests_on": "a hydrogen-like model with r²SCAN's band mass", "above_valence_band_eV": 1.14, "below_conduction_band_eV": 0.02, "kind": "shallow donor"}], "formation_energy_with_fermi_level_at_valence_band_top_eV": {"+1": 0.07, "0": 1.21, "-1": 2.71}, "formation_energy_with_fermi_level_in_mid_gap_eV": 0.65, "growth_for_these_energies": {"favours_the_defect": "most", "chemical_potentials_from_elements_at_0_K_eV": {"I": -1.06, "Se": -1.31}, "in_equilibrium_with": ["I₂ gas at 1000 K and 1 bar", "elemental In"]}}, "bader_charges": {"method": "Bader's partition of r²SCAN+rVV10's density in our DFT code, on VASP's structures and spins, in units of e. They are usually much smaller than formal charges.", "by_the_cell's_charge": {"+1": {"guest": -0.41, "atom_that_it_replaces": -0.77, "nearest_neighbours": [{"element": "In", "count": 3, "mean_charge": 0.73, "in_the_perfect_crystal": 0.77}]}}}, "second_code": {"method": "Our DFT code repeated the stable states in r²SCAN+rVV10 as single points on VASP's structures and spins, with its own PAW files and its own energies of the elements. It then searched each for a lower electronic state, with the spin free and the atoms held. The structures, the band edges, any change in a larger supercell and any hydrogen-like estimate are taken from the first calculation, so those aren't checked.", "formation_energy_from_the_elements_in_mid_gap": {"VASP_eV": 0.92, "dft_eV": 0.9, "difference_as_percent": -2.6}, "search_by_charge": {"+1": "It found no state more than 0.05 eV lower."}}}, "HSE06": {"method": {"name": "HSE06 supercell at one k-point, with the atoms relaxed from where r²SCAN+rVV10 left them after a search in PBEsol, and corrected for its size, with r²SCAN+rVV10's changes of energy in a larger supercell of 128 atoms at four k-points", "program": "Our DFT code, after the semilocal runs in VASP 6.6.1, with our own scripts for the search, the relaxations and the size correction", "known_error": "As it's run here, 19 levels of single donors were 0.10 eV from measured ones on average, or 32% of their mean depth. It gave no value for 1 more, which may be the harder ones. The tests of the method as it's run here weren't blind: the calculation, and our rules for which values count, were refined after results on those cases had been seen, though nothing was fitted to them. With an earlier build of VASP, no larger supercell and the atoms held, a blind test missed our pass mark on 20 donors, whose depths were 0.13 eV from measured ones on average (59% of the mean depth)."}, "values": {"host_band_gap_eV": 1.15, "stable_charges": [1, 0], "transition_levels": [{"charges": "+1/0", "rests_on": "a hydrogen-like model with r²SCAN's band mass", "above_valence_band_eV": 1.13, "below_conduction_band_eV": 0.02, "kind": "shallow donor"}]}}, "DD-RSH-CAM": {"method": {"name": "DD-RSH-CAM supercell at one k-point, with the atoms relaxed from where r²SCAN+rVV10 left them after a search in PBEsol, and corrected for its size, with r²SCAN+rVV10's changes of energy in a larger supercell of 128 atoms at four k-points", "program": "Our DFT code, after the semilocal runs in VASP 6.6.1, with our own scripts for the search, the relaxations and the size correction", "known_error": "As it's run here, 20 levels of single donors were 0.15 eV from measured ones on average, or 50% of their mean depth, and mostly too deep. The tests of the method as it's run here weren't blind: the calculation, and our rules for which values count, were refined after results on those cases had been seen, though nothing was fitted to them. With an earlier build of VASP, no larger supercell and the atoms held, a blind test missed our pass mark on 17 donors, whose depths were 0.19 eV from measured ones on average (79% of the mean depth)."}, "values": {"host_band_gap_eV": 1.45, "stable_charges": [1, 0], "transition_levels": [{"charges": "+1/0", "rests_on": "a hydrogen-like model with r²SCAN's band mass", "above_valence_band_eV": 1.43, "below_conduction_band_eV": 0.02, "kind": "shallow donor"}]}}}, "agreement": "The functionals r²SCAN+rVV10, HSE06 and DD-RSH-CAM agree that this defect can turn positive (a donor level), and that it is stable at a charge of +1 and 0. A level counts here however deep it is, and needn't dope the crystal. The one level that can be compared is (+1/0): r²SCAN+rVV10, HSE06 and DD-RSH-CAM make it shallow by the same hydrogen-like model, and differ by 1% of the gap. These results aren't independent: the hybrids start from r²SCAN+rVV10's structures and spins, or from each other's, and try no other charge, and r²SCAN+rVV10 takes HSE06's band edges.", "formation_energy_from_the_elements_in_mid_gap": {"about": "The guest comes from its element at 0 K, and any atom that it replaces returns to its own, so no compound limits their chemical potentials. The Fermi level is in the middle of HSE06's gap, and each method has its own lowest charge there. The elements have r²SCAN's structures and magnetic orders in each method, but for weak moments and moves worth under 0.05 eV, and any change that r²SCAN found in a larger supercell is added in each. Unless it's noted otherwise, the r²SCAN and rev-vdW-DF2 values are VASP's, shifted by our DFT code's difference from it on single points in r²SCAN. The HSE06 value comes from the same code and supercells as its levels, with no dispersion forces. The rev-vdW-DF2 value comes from single points in VASP on r²SCAN's structures and spins, at each charge within 0.5 eV of the lowest in r²SCAN. HSE06's and rev-vdW-DF2's formation energies haven't been checked against measurements.", "r²SCAN+rVV10": {"program": "VASP, shifted towards our DFT code", "charge": 1, "energy_eV": 0.9}, "HSE06": {"program": "our DFT code", "charge": 1, "energy_eV": 0.93, "by_charge_with_fermi_level_at_valence_band_top_eV": {"+1": 0.36}}, "rev-vdW-DF2": {"program": "VASP, shifted towards our DFT code", "charge": 1, "energy_eV": 0.82}, "agreement": {"on_the_sign": "they agree", "spread_eV": 0.11, "spread_as_percent_of_the_mean_size": 12}}, "explaining_quantities": {"about": "These are for the first supercell, and the charges that came out stable, except those whose energy is only an estimate. Each functional relaxes from the last one's structure, and stops once it's predicted to gain under 8 meV more (16 in r²SCAN, after its first step), so distances may be a few hundredths of an Å off its own minimum, or still the last one's. One k-point can split bonds that should be equal, by as much as 6% for a soft centre in a narrow gap, and so a splitting of that size doesn't show a real distortion. A guest's move off its site may be false too. Orbitals are Kohn–Sham ones at the supercell's one k-point, which misses the band edges, and count from that functional's own valence-band top with no correction for the cell's charge, so they aren't transition levels. The nearest atoms needn't all be bonded.", "host_band_edges_on_r²SCAN+rVV10's_structure_with_the_mean_potentials_aligned": {"r²SCAN+rVV10": {"valence_band_top_eV": 0.0, "conduction_band_bottom_eV": 0.79}, "HSE06": {"valence_band_top_eV": -0.2, "conduction_band_bottom_eV": 0.96}}, "host_static_permittivity_in_r²SCAN_principal_values": [7.6, 10.7, 10.7], "r²SCAN+rVV10": {"moments_and_shares": "within VASP's atomic spheres", "nearest_atoms_of_the_replaced_atom_Å": {"In": [2.65, 2.65, 2.65]}, "by_charge": {"+1": {"no_atom_moved_in_this_functional": true, "nearest_atoms_Å": {"In": [2.95, 2.95, 2.95]}, "guest_off_its_site_Å": 0.01, "largest_move_of_a_host_atom_Å": 0.31, "the_cell's_moment_μB": 0, "highest_filled_orbital": {"eV": -0.2, "percent_on_the_guest": 1}, "lowest_empty_orbital": {"eV": 1.56, "percent_on_the_guest": 1}}}}, "HSE06": {"moments_and_shares": "Hirshfeld's and Voronoi's, in our DFT code", "nearest_atoms_of_the_replaced_atom_Å": {"In": [2.64, 2.64, 2.64]}, "by_charge": {"+1": {"no_atom_moved_in_this_functional": true, "nearest_atoms_Å": {"In": [2.94, 2.94, 2.94]}, "guest_off_its_site_Å": 0.01, "largest_move_of_a_host_atom_Å": 0.31, "the_cell's_moment_μB": 0, "highest_filled_orbital": {"eV": -0.21, "percent_on_the_guest": 1}, "lowest_empty_orbital": {"eV": 1.98, "percent_on_the_guest": 1}}}}, "DD-RSH-CAM": {"moments_and_shares": "Hirshfeld's and Voronoi's, in our DFT code", "nearest_atoms_of_the_replaced_atom_Å": {"In": [2.64, 2.64, 2.64]}, "by_charge": {"+1": {"no_atom_moved_in_this_functional": true, "nearest_atoms_Å": {"In": [2.94, 2.94, 2.94]}, "guest_off_its_site_Å": 0.01, "largest_move_of_a_host_atom_Å": 0.31, "the_cell's_moment_μB": 0, "highest_filled_orbital": {"eV": -0.24, "percent_on_the_guest": 1}, "lowest_empty_orbital": {"eV": 2.24, "percent_on_the_guest": 2}}}}}, "structure": {"host": {"relaxed_in": "r²SCAN+rVV10", "relaxed_by": "our DFT code", "cell": {"a": 4.019, "c": 25.252}, "sites": [["In", "3a", 0, 0, 0], ["In", "3a", 0, 0, 0.1103], ["Se", "3a", 0, 0, 0.2832], ["Se", "3a", 0, 0, 0.4938]], "starting_structure": "a calculated one from the Materials Project"}, "defect_in_r²SCAN+rVV10": {"supercell_vectors_Å": [[-8.038, 2.32, -8.417], [-2.01, -8.122, -8.417], [-10.048, 1.16, 8.417]], "the_16_nearest_atoms_from_the_guest_by_charge_Å": {"+1": [["In", 2.26, 1.3, 1.38], ["In", -2.26, 1.29, 1.39], ["In", -0.02, -2.6, 1.4], ["Se", 2.01, -1.15, -3.1], ["Se", 0.01, 2.31, -3.1], ["Se", -2.0, -1.16, -3.11], ["Se", 2.0, -3.48, 0.0], ["Se", -2.02, 3.49, -0.02], ["Se", 2.02, 3.5, -0.03], ["Se", 4.04, 0.0, -0.03], ["Se", -2.03, -3.5, -0.01], ["Se", -4.05, 0.0, -0.02], ["In", 0.01, 0.0, -4.39], ["In", 2.06, 1.18, 4.15], ["In", -2.04, 1.18, 4.16], ["In", -0.01, -2.36, 4.18]]}}}, "notes": {"on all the methods": ["Charges from +1 to −1 were calculated, in a supercell of 48 atoms whose images lie 11.9 Å apart. There, at one mean-value k-point, away from Γ, VASP relaxed 55 defect structures with PBEsol, and then, with r²SCAN+rVV10, the best at each charge that the defect held. A relaxation stops, often at its first step in the second functional, once it is predicted to gain under 4 meV more in the first or 8 meV in the second (16 after its first step), and that gain is counted. One that runs out of steps may have up to 50 meV left. The size correction (after Kumagai and Oba) uses a static permittivity of 7.6 to 10.7 by axis. Of the structures in PBEsol, 28 began from random distortions on the reported site, at charges of +1, 0 and −1, and one of these came to no usable end. Where PBEsol left other forms near the best there, the lowest few were relaxed in r²SCAN+rVV10 too. Last, four in PBEsol began from the best structure of a nearby charge. That stage found no clearly lower state that is counted. Each of two sites of Se had its own search through the charges. The numbers here are for the site Se1, on which the defect costs least in r²SCAN+rVV10, to within 0.05 eV, at a charge of +1.", "The levels on the other site are only for information, and are from r²SCAN+rVV10's energies in the first supercell, counted from HSE06's valence-band top. On Se2 it costs as much in mid-gap, and has (+1/0) shallow, about 0.019 eV from the conduction-band bottom by a hydrogen-like model.", "Only the nearest neighbours are listed, so longer bonds may be left out.", "An element's sites are numbered in the order in which the structure lists them.", "Every value leaves out spin–orbit coupling, which in r²SCAN+rVV10 narrows the host's gap by 0.02 eV (3%).", "The host was relaxed with its symmetry kept. On a coarser k-mesh that both codes took, VASP's gap with the supercell's PAW files differs from our DFT code's in HSE06 by −0.017 eV (−1.5%), and in DD-RSH-CAM by −0.008 eV (−0.5%).", "DD-RSH-CAM's share of exact exchange comes from the electronic permittivity in r²SCAN, and wasn't made self-consistent. Fitted to the screening in the random-phase approximation on r²SCAN's bands, its inverse range is 1.18 Å⁻¹.", "The search can still miss a lower structure. In 91 settled defects of a random sample, twelve further random starting structures at each charge that they held lowered the least energy at some Fermi level by over 0.1 eV in 11, in r²SCAN's first supercell. The median of those falls was 0.4 eV (17% of the gap), and the largest 1.9 eV. Counting unstable charges too, 27 of 424 states fell by over 0.1 eV. This record's values include no such further random structures.", "To scale any error here, 0.1 eV is 8.7% of this crystal's gap in HSE06. The tests and other runs of ours that the methods' notes cite mostly used earlier builds of the programs."], "on r²SCAN+rVV10": ["Aligned by the mean electrostatic potential, HSE06's valence-band top lies 0.20 eV below r²SCAN+rVV10's, and its conduction-band bottom 0.17 eV above r²SCAN+rVV10's, whose gap is 0.79 eV with the supercell's settings. Unless it is said below, a deep level stays put while those edges move, so its depth changes by that edge's shift.", "With r²SCAN+rVV10, VASP also relaxed the states that are stable or nearly so in a larger supercell, of 128 atoms whose images lie 16.1 Å apart, and corrected them likewise. That changed their energies by +0.04 eV at +1, +0.01 eV at 0 and +0.08 eV at −1. In that cell they and the perfect crystal were last relaxed with four k-points in place of one, which by itself changed their energies by up to 0.01 eV. The results include those changes, while the structures are the first cell's. Any other charge takes the change of the nearest one that was repeated. Counting from the valence-band top, the first cell alone gave (+1/0) shallow, about 0.019 eV from the conduction-band bottom by a hydrogen-like model.", "The level (+1/0) is shallow: no deeper state of its electron was found by a search that began in PBEsol, and a hydrogen-like model with a calculated band mass of 0.13 free-electron masses binds it by roughly 0.019 eV. No negative state was found to be stable in the gap (though the crossing (+1/−1) lies only 0.16 eV inside the conduction band).", "At a charge of +1, it has 3 In at 2.95 Å, where Se had 3 In at 2.64 Å.", "At a charge of −1 it or the atoms near it can rearrange, but the best such structure that was found misses being stable by 0.34 eV where it comes nearest: it has 2 In at 2.87 Å, where Se had 3 In at 2.64 Å (of which 1 In is now 3.89 Å away), and one In atom has moved 1.4 Å away from the defect's site.", "I₂ is taken as no richer than at 1000 K and 1 bar, and all else is at 0 K.", "The chemical potentials rest on energies at 0 K in r²SCAN+rVV10, by our DFT code, of the elements, the host and any competing phases, each relaxed within its symmetry and searched for lower magnetic states in small cells. Those phases were picked from lists of known and predicted crystals by earlier calculations and learned potentials' estimates, so one may have been missed. Unmeasured cells that seem to be only the host with a little of the guest weren't counted."], "on HSE06": ["Our DFT code then relaxed the perfect cell and three of the defect's structures in HSE06, on the same lattice but without dispersion forces. The perfect cell's atoms moved by up to 0.02 Å, which gained 0.04 eV, and the defect's structures were given the same moves beforehand. The valence-band top and the gap of 1.15 eV are HSE06's by our DFT code for the crystal's own cell, whose atoms were relaxed likewise, but on a k-mesh and with its symmetry kept. That narrowed the gap by 0.01 eV.", "At each structure's end our DFT code searched for a lower electronic state, with the net spin free. The atoms were held in that search, so it can miss a state that is lower only once they have moved. For the states that count it found none more than 0.03 eV lower.", "With r²SCAN+rVV10, VASP also relaxed the states that are stable or nearly so in a larger supercell, of 128 atoms whose images lie 16.1 Å apart, and corrected them likewise. That changed their energies by +0.04 eV at +1, +0.01 eV at 0 and +0.08 eV at −1. In that cell they and the perfect crystal were last relaxed with four k-points in place of one, which by itself changed their energies by up to 0.01 eV. HSE06 wasn't run in that cell, and its energies at those charges are given the same changes. Any other charge takes the change of the nearest one that was repeated.", "As the Fermi level rises through the gap, the defect's charge goes from +1 to 0. (+1/0) is shallow: no deeper state of its electron was found, and a hydrogen-like model with a calculated band mass of 0.13 free-electron masses binds it by roughly 0.019 eV. No negative state was found to be stable in the gap (though the crossing (+1/−1) lies only 0.25 eV inside the conduction band).", "Counting from the valence-band top, the study from r²SCAN+rVV10's energies, in HSE06's gap of 1.16 eV on r²SCAN's structure, has (+1/0) shallow, about 0.019 eV from the conduction-band bottom by a hydrogen-like model.", "At a charge of +1, it has 3 In at 2.94 Å, where Se had 3 In at 2.63 Å.", "At a charge of −1 it can rearrange, but the best such structure that was found misses being stable by 0.52 eV where it comes nearest: it has 2 In at 2.86 Å, where Se had 3 In at 2.63 Å (of which 1 In is now 3.89 Å away), and one In atom has moved 1.4 Å away from the defect's site.", "The defect's own relaxation in HSE06 gained 0.00 eV at +1, 0.01 eV at 0 and 0.01 eV at −1.", "A shallow level's depth isn't the hybrid's own, since the model takes the mass and permittivity that the study in r²SCAN used."], "on DD-RSH-CAM": ["Our DFT code then relaxed the perfect cell and three of the defect's structures in DD-RSH-CAM, on the same lattice but without dispersion forces. The perfect cell's atoms moved by up to 0.01 Å, which gained 0.04 eV, and the defect's structures were given the same moves beforehand. The valence-band top and the gap of 1.45 eV are DD-RSH-CAM's by our DFT code for the crystal's own cell, whose atoms were relaxed likewise, but on a k-mesh and with its symmetry kept. That narrowed the gap by 0.03 eV. DD-RSH-CAM's share of exact exchange falls from 100% at short range to 14% at long range, which is the inverse of the crystal's electronic permittivity, and is half way between at 0.4 Å.", "At each structure's end our DFT code searched for a lower electronic state, with the net spin free. The atoms were held in that search, so it can miss a state that is lower only once they have moved. For the states that count it found none more than 0.03 eV lower.", "With r²SCAN+rVV10, VASP also relaxed the states that are stable or nearly so in a larger supercell, of 128 atoms whose images lie 16.1 Å apart, and corrected them likewise. That changed their energies by +0.04 eV at +1, +0.01 eV at 0 and +0.08 eV at −1. In that cell they and the perfect crystal were last relaxed with four k-points in place of one, which by itself changed their energies by up to 0.01 eV. DD-RSH-CAM wasn't run in that cell, and its energies at those charges are given the same changes. Any other charge takes the change of the nearest one that was repeated.", "As the Fermi level rises through the gap, the defect's charge goes from +1 to 0. (+1/0) is shallow: no deeper state of its electron was found, and a hydrogen-like model with a calculated band mass of 0.13 free-electron masses binds it by roughly 0.019 eV. No negative state was found to be stable in the gap (though the crossing (+1/−1) lies only 0.08 eV inside the conduction band).", "Counting from the valence-band top, the study from r²SCAN+rVV10's energies, in HSE06's gap of 1.2 eV, has (+1/0) shallow, about 0.019 eV from the conduction-band bottom by a hydrogen-like model.", "At a charge of +1, it has 3 In at 2.94 Å, where Se had 3 In at 2.63 Å.", "At a charge of −1 it can rearrange, but the best such structure that was found misses being stable by 0.18 eV where it comes nearest: it has 2 In at 2.86 Å, where Se had 3 In at 2.63 Å (of which 1 In is now 3.87 Å away), and one In atom has moved 1.4 Å away from the defect's site.", "The defect's own relaxation in DD-RSH-CAM gained 0.00 eV at +1, 0.01 eV at 0 and 0.01 eV at −1.", "A shallow level's depth isn't the hybrid's own, since the model takes the mass and permittivity that the study in r²SCAN used."]}, "run_times": ["HSE06 single point, with a search for lower states, in our DFT code (48 atoms): 154 s on 8 vCPUs (AMD EPYC).", "HSE06 relaxation, with a search for lower states, in our DFT code, 4 runs (48 atoms): 122 to 557 s each on 8 vCPUs (AMD EPYC, Intel Xeon).", "HSE06 band edges of the host in our DFT code (4 atoms): 7 s on 16 vCPUs (AMD EPYC).", "HSE06 relaxation of the host's own cell in our DFT code (4 atoms): 19 s on 8 vCPUs (Intel Xeon).", "HSE06 band edges of the host in our DFT code (4 atoms): 14 s on 8 vCPUs (Intel Xeon).", "DD-RSH-CAM single point, with a search for lower states, in our DFT code (48 atoms): 212 s on 8 vCPUs (AMD EPYC).", "DD-RSH-CAM relaxation, with a search for lower states, in our DFT code, 4 runs (48 atoms): 170 to 978 s each on 8 vCPUs (AMD EPYC, Intel Xeon).", "DD-RSH-CAM band edges of the host in our DFT code (4 atoms): 10 s on 16 vCPUs (AMD EPYC).", "DD-RSH-CAM relaxation of the host's own cell in our DFT code (4 atoms): 23 s on 8 vCPUs (Intel Xeon).", "DD-RSH-CAM band edges of the host in our DFT code (4 atoms): 13 s on 8 vCPUs (AMD EPYC).", "HSE06 single point of a reference in our DFT code, 2 runs (3 to 4 atoms): 17 s each on 8 vCPUs (AMD EPYC).", "r²SCAN+rVV10 single point, with a search for lower states, in our DFT code, 2 runs (48 atoms): 53 to 76 s each on 8 vCPUs (AMD EPYC, Intel Xeon).", "r²SCAN+rVV10 single point of a reference in our DFT code, 2 runs (3 to 4 atoms): 3 to 4 s each on 8 vCPUs (AMD EPYC)."]}